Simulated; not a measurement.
{"formula": "Hf2MnCo", "space_group": "P4/mmm", "property": "relaxed structure and formation energy", "method": {"name": "r²SCAN", "program": "our DFT code", "known_error": "On magnetic metals in our tests, it missed measured formation enthalpies by 0.08 eV per atom and volumes by 2% on average. Its competing phases and elements may have used any of our builds. Put on one zero, their energies agreed within 0.13 meV per atom in nine of ten, but about one magnetic run in fifty ended in another state."}, "notes": ["A learned potential took the relaxation's first steps, and DFT finished it. No distortion of lower symmetry was looked for, except any that an order of spins or orbitals brings, so the crystal may be unstable against one.", "The values with spin–orbit coupling rest on a further run, with no atom moved and the spins started along c. All the others leave it out. In our tests on six compounds, our DFT code and VASP differed by 0.01 eV per atom on average in the coupling's effect on the formation energy.", "The hull is built from a list of measured and predicted phases of these elements, in the same method. Most of those were relaxed by a learned potential and then loosely by DFT, which in a few left the potential's cell as it was.", "In our tests the cohesive energies of 22 transition metals missed by 0.4 eV per atom on average, and a compound carries its elements' errors in proportion.", "The states at the Fermi level are averaged over about 0.1 eV.", "The formation energy is relative to hcp Hf, antiferromagnetic δ-Mn (lower in r²SCAN than its usual form) and ferromagnetic fcc Co (lower in r²SCAN than its usual form).", "r²SCAN puts the magnetic metals Cr, Fe and Co too low in energy beside many of their compounds, so one that has been made can seem unstable, most of all where that element is among its competing phases. In our tests, the formation energies of CoSb, Co₂P, Zr₂Co, HfCo₂, FeGe, FeSi and Cr₃Si lay about 0.1 to 0.2 eV per atom above measured ones, but those of Pt's alloys with Cr or Fe (CrPt₃, FePt, FePt₃ and Fe₃Pt) lay about as far below.", "r²SCAN can give a metal moments that are too large, or that the real one lacks, and can choose the wrong order."], "caution": "Some of these results are doubtful; see the notes after them.", "structure": {"cell": {"a": 3.152, "c": 6.285}, "sites": [["Hf", "2g", 0, 0, 0.2452], ["Mn", "1c", 0.5, 0.5, 0], ["Co", "1d", 0.5, 0.5, 0.5]], "relaxed_in": "r²SCAN", "before_relaxation": {"source": "a calculated one from the Alexandria database", "space_group": "P4/mmm", "cell": {"a": 3.157, "c": 6.245}, "sites": [["Hf", "2g", 0, 0, 0.2471], ["Mn", "1c", 0.5, 0.5, 0], ["Co", "1d", 0.5, 0.5, 0.5]]}}, "values": {"formation_energy_eV_per_atom": -0.212, "energy_above_hull_meV_per_atom": 66, "cohesive_energy_eV_per_atom": 5.38, "band_gap_eV": 0.0, "states_at_fermi_level_per_eV_per_atom": 0.45, "unenhanced_sommerfeld_coefficient_mJ_per_K2_per_mol_of_atoms": 1.07, "density_g_per_cm3": 12.52, "volume_Å3_per_atom": 15.61, "magnetic_order": "ferrimagnetic", "kind_of_order_is_decided_in_this_method": false, "net_moment_μB_per_formula_unit": 0.27, "formation_energy_with_spin_orbit_eV_per_atom": -0.224, "band_gap_with_spin_orbit_eV": 0.0, "states_at_fermi_level_with_spin_orbit_per_eV_per_atom": 0.46, "dimensions_of_bonding": 3, "is_polar": false, "nearest_neighbours_Å": {"Hf–Mn": 2.71, "Hf–Co": 2.74}, "neighbours": {"Hf": "4 Mn at 2.71 Å, 4 Co at 2.74 Å and 6 Hf (1 at 3.08, 4 at 3.15 and 1 at 3.20 Å)", "Mn": "8 Hf at 2.71 Å, 2 Co at 3.14 Å and 4 Mn at 3.15 Å", "Co": "8 Hf at 2.74 Å, 2 Mn at 3.14 Å and 4 Co at 3.15 Å"}, "lowest_mixture_of_other_formulas": [{"formula": "HfCo", "space_group": "Pm-3m", "share_of_atoms": 0.5, "formation_energy_eV_per_atom": -0.412, "structure_is_from": "the Materials Project"}, {"formula": "HfMn2", "space_group": "P6_3/mmc", "share_of_atoms": 0.375, "formation_energy_eV_per_atom": -0.192, "structure_is_from": "the Materials Project"}, {"formula": "Hf", "share_of_atoms": 0.125}], "energy_above_that_mixture_meV_per_atom": 66}, "notes_on_the_results": {"notes": ["Another order lies about as low in the rougher runs, and the net moment is small, so the kind of order isn't decided.", "Learned potentials relaxed some other structures of this formula and put them higher, and DFT didn't calculate them, so one may still be lower. The nearest is in space group Fm-3m, and is estimated to lie about 20 meV per atom higher.", "The relaxed crystal is itself among the listed phases, one from Alexandria."]}, "run_times": {"relaxation_and_ground_state": ["The learned potential PET-OMat, first guess at the structure, which DFT may not use (4 atoms): 9 s on 4 vCPUs (Intel Xeon).", "Our DFT code, r²SCAN single point, 4 runs (spin-polarised): from 17 s (4 atoms, 432 k-points, light settings) to 2.0 min (8 atoms, 216 k-points, light settings) on 4 vCPUs (AMD EPYC), summing to 5.2 min.", "Our DFT code, r²SCAN relaxation, 2 runs (4 atoms, spin-polarised): 22 s (576 k-points, 5 steps) and 28 s (512 k-points, 7 steps) on 4 vCPUs (AMD EPYC).", "Our DFT code, r²SCAN relaxation, 4 runs (spin-polarised): from 25 s (16 atoms, 144 k-points, 4 steps) to 35 s (4 atoms, 3,150 k-points, 5 steps) on 16 vCPUs (AMD EPYC), summing to 1.9 min.", "Our DFT code, r²SCAN single point, 14 runs (light settings): from 7 s (4 atoms, 486 k-points) to 46 s (16 atoms, 128 k-points, spin-polarised) on 4 vCPUs (AMD EPYC), summing to 4.8 min.", "Our DFT code, r²SCAN single point (16 atoms, 864 k-points, spin-polarised): 58 s on 16 vCPUs (AMD EPYC).", "Our DFT code, r²SCAN single point with band energies (4 atoms, 3,456 k-points, bands at 306 k-points, spin-polarised): 25 s on 16 vCPUs (AMD EPYC).", "Our DFT code, r²SCAN single point with density of states (4 atoms, 2,250 k-points, spin-polarised): 40 s on 4 vCPUs (AMD EPYC).", "Our DFT code, r²SCAN+SOC single point with density of states (4 atoms, 2,250 k-points): 32 s on 16 vCPUs (AMD EPYC).", "Together these used 1.8 vCPU-hours."]}}